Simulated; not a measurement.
{"formula": "Tl5CrSe4", "space_group": "C2/m", "property": "magnetic ground state among collinear orders", "method": {"name": "r²SCAN+rVV10", "program": "dft", "known_error": "On metals of V to Ni other than oxides and halides in our tests, it told rightly whether a magnet has a net moment or is an antiferromagnet in 82 of 96, made strong magnets' net moments 14% too large on average, and gave moments to 13 of 22 that have no magnetic order. Its competing phases and elements may have used any of our builds. Put on one zero, their energies agreed within 0.13 meV per atom in nine of ten, but about one magnetic run in fifty ended in another state."}, "notes": ["The moments are spins alone, and a site's is that within a sphere whose radius is about 0.4 of its atom's shortest bond.", "A label such as Se1 counts that element's sites, in the structure's order.", "The values with spin–orbit coupling rest on a further run, with no atom moved and the spins started along c. All the others leave it out.", "Plain r²SCAN's moments in the antiferromagnetic metals that we tested were about right where the measured ones are large, but 1 to 2 μB too high where those are about 2 μB or less. Plain r²SCAN also gives moments, small or large, to many metals that have no magnetic order."], "caution": "Some of these results are doubtful; see the notes after them.", "structure": {"cell": {"a": 17.855, "b": 4.014, "c": 8.143, "beta": 108.21}, "sites": [["Tl", "2a", 0, 0, 0], ["Tl", "4i", 0.3067, 0, 0.1782], ["Tl", "4i", 0.3426, 0, 0.7229], ["Cr", "2c", 0, 0, 0.5], ["Se", "4i", 0.1491, 0, 0.5318], ["Se", "4i", 0.4786, 0, 0.2829]], "relaxed_in": "r²SCAN+rVV10", "starting_structure": "a calculated one from the Alexandria database"}, "values": {"magnetic_order": "antiferromagnetic", "kind_of_order_is_decided_in_this_method": true, "net_moment_μB_per_formula_unit": 0.0, "site_moments_μB": {"Cr": [3.01, -3.01], "Se1": [0.04, -0.04], "Se2": [0.07, -0.07]}, "with_spin_orbit": {"sizes_of_spin_moments_μB": {"Cr": 3.01}}, "without_it_on_the_same_k_points": {"sizes_of_spin_moments_μB": {"Cr": 3.01}}, "list_of_orders": [{"order": "the ground state's order (spins opposed in none of the Cr–Cr pairs at 4.01 Å, all at 8.17 Å and none at 9.15 Å)", "energy_meV_per_magnetic_atom": -7.3}, {"order": "spins opposed in none of the Cr–Cr pairs at 4.01 Å, all at 8.17 Å and all at 9.15 Å", "energy_meV_per_magnetic_atom": -5.4}, {"order": "parallel spins", "energy_meV_per_magnetic_atom": 0}, {"order": "spins opposed in none of the Cr–Cr pairs at 4.01 Å, none at 8.17 Å and all at 9.15 Å", "energy_meV_per_magnetic_atom": 1.6}, {"order": "spins opposed in all of the Cr–Cr pairs at 4.01 Å, all at 8.17 Å and half at 9.15 Å", "energy_meV_per_magnetic_atom": 31}]}, "ground_state": {"method": "r²SCAN+rVV10", "program": "dft", "energy_above_hull_meV_per_atom": 57}, "notes_on_the_results": {"notes": ["By their coarse meshes of k-points, the list's energies can be several meV off.", "Spins are parallel out to 8.03 Å, and opposed in all of the Cr–Cr pairs at 8.14 Å and in all at 9.08 Å. The spins form alternating (001) layers, 7.7 Å apart.", "This is the lowest state found from eight collinear starts. The list's distances and energies, per Cr, are from rougher runs with fewer k-points, on the structure relaxed from parallel spins. With the two compared states relaxed and with the full k-points, this state lies 7.7 meV per Cr below parallel spins. The list leaves out further states, from +16.3 up.", "The ground state's bands, in r²SCAN+rVV10, touch or overlap only slightly, and that functional can close a real gap.", "Spin–orbit coupling takes the ground state's density of states at the Fermi level from 0.02 to 0.05 per eV per atom."]}}